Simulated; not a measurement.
{"formula": "Cd2OSe", "space_group": "I-42d", "property": "Seebeck coefficient against doping and temperature", "of": {"carriers": "electrons"}, "method": {"name": "Boltzmann equation at a constant relaxation time, on HSE06's bands with spin–orbit coupling, as our own script fitted them to its levels and r²SCAN's", "program": "The DFT code and BoltzTraP2 26.3.1", "known_error": "In our tests on 16 doped crystals with gaps under 1 eV in r²SCAN, it missed 66 measured coefficients by 20 μV/K in the median, and nine in ten by under 70."}, "notes": ["BoltzTraP2 interpolated the bands from 108 k-points that symmetry leaves distinct, and misses further points near the edges by about 1 meV.", "Each mass is that of one parabolic band with as many electrons and the same conductivity or Seebeck coefficient. Those are of the electrons alone, and count the undoped crystal's own among them.", "The values without an axis are for grains of all orientations side by side.", "While one sign of carrier conducts, the coefficient depends on how the relaxation time changes with energy, and not on its length. The second set of values has scattering in proportion to the density of states, which in doped crystals missed measurements by more, nearly always falling short, and sometimes had the wrong sign.", "The highest power factor is sought among the dopings of 10¹⁷ to 10²¹ per cm³ that give the coefficient the carriers' own sign, and leave the Fermi level within 0.5 eV of the gap.", "Doping only moves the Fermi level in the static crystal's bands, which is crude at 10²¹ per cm³. Phonon drag and polarons are left out, and whether the crystal can be so doped or so heated isn't calculated.", "The remaining notes are on the crystal's structure and ground state.", "The gap of an oxide of Zn, Cd, In or tetravalent Sn in r²SCAN is often half the real one."], "caution": "Some of these results are doubtful; see the notes after them.", "values": {"net_doping_per_cm3": [1e+18, 1e+19, 1e+20, 1e+21], "seebeck_coefficient_microvolt_per_K": {"300 K": [-215, -73, null, null], "600 K": [-305, -134, null, null], "900 K": [-350, -180, -63, null]}, "seebeck_coefficient_with_scattering_by_density_of_states_microvolt_per_K": {"300 K": [-164, -39, null, null], "600 K": [-247, -83, null, null], "900 K": [-292, -121, -18, null]}, "seebeck_coefficient_by_axis_microvolt_per_K": {"a": {"300 K": [-215, -74, null, null], "600 K": [-306, -135, null, null], "900 K": [-354, -182, -64, null]}, "c": {"300 K": [-213, -72, null, null], "600 K": [-303, -132, null, null], "900 K": [-344, -178, -61, null]}}, "conductivity_over_relaxation_time_1e18_per_ohm_m_s": {"300 K": [0.24, 2.1, null, null], "600 K": [0.22, 2.0, null, null], "900 K": [0.22, 1.9, 14, null]}, "conductivity_over_relaxation_time_by_axis_1e18_per_ohm_m_s": {"a": {"300 K": [0.22, 2.0, null, null], "600 K": [0.21, 1.9, null, null], "900 K": [0.21, 1.8, 13, null]}, "c": {"300 K": [0.27, 2.3, null, null], "600 K": [0.24, 2.2, null, null], "900 K": [0.24, 2.1, 14, null]}}, "undoped_seebeck_coefficient_microvolt_per_K": {"600 K": -579, "900 K": -392}, "undoped_seebeck_coefficient_with_scattering_by_density_of_states_microvolt_per_K": {"600 K": -632, "900 K": -396}, "undoped_seebeck_coefficient_by_axis_microvolt_per_K": {"a": {"600 K": -630, "900 K": -418}, "c": {"600 K": -500, "900 K": -350}}, "undoped_conductivity_over_relaxation_time_1e18_per_ohm_m_s": {"600 K": 0.0025, "900 K": 0.067}, "undoped_conductivity_over_relaxation_time_by_axis_1e18_per_ohm_m_s": {"a": {"600 K": 0.0023, "900 K": 0.062}, "c": {"600 K": 0.003, "900 K": 0.076}}, "undoped_carriers_of_each_sign_per_cm3": {"600 K": 1.1e+16, "900 K": 3.1e+17}, "fermi_level_above_the_conduction_band_bottom_eV": {"300 K": [0.01, 0.14, null, null], "600 K": [-0.05, 0.12, null, null], "900 K": [-0.12, 0.09, 0.49, null]}, "conductivity_mass_in_electron_masses": {"300 K": [0.12, 0.13, null, null], "600 K": [0.13, 0.14, null, null], "900 K": [0.14, 0.15, 0.21, null]}, "seebeck_mass_in_electron_masses": {"300 K": [0.11, 0.12, null, null], "600 K": [0.11, 0.12, null, null], "900 K": [0.12, 0.13, 0.15, null]}, "highest_power_factor_over_relaxation_time_1e10_W_per_m_K2_s": {"300 K": 1.3, "600 K": 3.6, "900 K": 6.5}, "doping_at_that_power_factor_per_cm3": {"300 K": 3e+18, "600 K": 1e+19, "900 K": 2e+19}, "seebeck_coefficient_at_that_power_factor_microvolt_per_K": {"300 K": -133, "600 K": -131, "900 K": -133}, "gap_of_these_bands_eV": 0.81}, "structure": {"cell": {"a": 5.609, "c": 10.962}, "sites": [["Cd", "8d", 0.1815, 0.25, 0.125], ["O", "4a", 0, 0, 0], ["Se", "4b", 0, 0, 0.5]], "relaxed_in": "r²SCAN", "starting_structure": "a calculated one from the Alexandria database"}, "ground_state": {"method": "r²SCAN", "program": "dft", "energy_above_hull_meV_per_atom": 84, "magnetic_order": "none"}, "notes_on_the_results": {"notes": ["The bands are r²SCAN's, corrected by a fit to HSE06's own levels at 36 k-points. Near the edges the fit misses a point that is left out of it by about 5 meV, on average.", "The bands have a gap of 0.81 eV, against a gap of 0.27 eV in r²SCAN with spin–orbit coupling. HSE06 was made self-consistent on a thin k-mesh, which can widen a narrow gap by about 0.05 eV.", "Within 0.3 eV of their bottom, the conduction bands have minima at Γ (one valley).", "The undoped crystal's own electrons and holes change the coefficient by 10 μV/K or more up to 10¹⁸ per cm³ at 900 K, and the second set's often at heavier doping and lower temperature too. Those values hang on the gap, and on giving electrons and holes the same relaxation time.", "The undoped values hang on the gap, and the coefficient above all on the assumption that electrons and holes have the same relaxation time. At 600 K they hold only for a perfect crystal, since a real one's defects can outnumber so few carriers. At 300 K the gap is too wide for the sums to give them.", "A null Seebeck coefficient at one doping is where the Fermi level would lie over 0.5 eV beyond the gap, which wasn't calculated."]}, "run_times": {"this_property": ["r²SCAN+SOC single point with band energies, 5 runs (8 atoms, 5×5×5 k-mesh): from 10 s (bands at 16 k-points) to 20 s (bands at 72 k-points) on 16 vCPUs, summing to 72 s.", "r²SCAN+SOC single point with band energies, 2 runs (8 atoms, 5×5×5 k-mesh): 33 s (bands at 4 k-points) and 38 s (bands at 6 k-points) on 4 vCPUs.", "Gaussian-process model of a hybrid's correction to the bands, 3 runs: 1 to 2 s each on 4 vCPUs (Intel Xeon), summing to 5 s.", "HSE06+SOC single point with band energies, 2 runs (8 atoms, 3×3×3 k-mesh, light settings): 2.3 min (bands at 18 k-points) and 2.6 min (bands at 12 k-points) on 16 vCPUs (AMD EPYC).", "BoltzTraP2, band interpolation and Boltzmann transport (8 atoms, 10 bands, 108 irreducible k-points): 9 s on 4 vCPUs (Intel Xeon).", "BoltzTraP2, band interpolation and search for valleys (8 atoms, 10 bands, 108 irreducible k-points): 8 s on 4 vCPUs (Intel Xeon).", "Together these used 1.7 vCPU-hours."]}}